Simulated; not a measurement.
{"formula": "BaSnS2", "space_group": "Pmc2_1", "property": "spin–orbit splittings at the band edges", "method": {"name": "r²SCAN with spin–orbit coupling", "program": "dft", "known_error": "In our tests on 11 semiconductors with no atom heavier than tellurium, r²SCAN's split-off energies were typically 5% under the measured ones (in Carrier and Wei, arXiv:cond-mat/0403409), while its gaps are usually too narrow, and its spin splittings have had only one test against measurement (Sakano et al., arXiv:1205.3005)."}, "notes": ["The bands, and so the gap, were made self-consistent with spin–orbit coupling, with no atom moved.", "Coordinates of k are in the reciprocal axes of the conventional cell."], "caution": "The crystal's structure or ground state is in some doubt; see the notes after the results.", "structure": {"cell": {"a": 4.35, "b": 4.349, "c": 11.775}, "sites": [["Ba", "2a", 0, 0.1915, 0], ["Sn", "2b", 0.5, 0.3751, 0.2358], ["S", "2a", 0, 0.2635, 0.7247], ["S", "2b", 0.5, 0.3103, 0.4439]], "relaxed_in": "r²SCAN+rVV10", "starting_structure": "a calculated one from the Open Quantum Materials Database"}, "values": {"r²SCAN_gap_without_the_coupling_eV": 0.95, "r²SCAN_gap_with_the_coupling_eV": 0.93, "valence_top_at": "near k = (0.5, 0.01, 0.01)", "conduction_bottom_at": "near k = (0.01, 0.5, 0)", "valence_spin_splitting_meV": 5, "valence_spin_splitting_coefficient_α_eV_Å": 0.23, "conduction_spin_splitting_meV": 17, "conduction_spin_splitting_coefficient_α_eV_Å": 0.51}, "measured": ["Measured on BaSnS2 (monoclinic, P21/c): band gap 2.4 eV."], "ground_state": {"method": "r²SCAN+rVV10", "program": "dft", "energy_above_hull_meV_per_atom": 9, "magnetic_order": "none"}, "notes_on_the_results": {"notes": ["Without the coupling, neither edge is a threefold level that lies clear of the other bands, so no split-off energy is given.", "Spins at the valence edge: the band's two branches lie 4.9 meV apart. The edge lies 0.012 Å⁻¹ from the zone-boundary point k = (0.5, 0, 0), where time reversal makes them meet, and under 1 meV higher than the band there. Near that point they part by 2αk, with a linear coefficient α of 0.23 eV Å along [0 1 0], 0.16 along [1 0 0], and next to nothing at right angles to both. The spins circle round the point at right angles to k, in Rashba's pattern. Their component along any one axis makes up at most 67% of their squared length, with each direction of k weighted by its splitting squared. Rashba's pattern makes up 97% of the spins' squared length, with the same weights.", "Spins at the conduction edge: the band's two branches lie 17 meV apart. The edge lies 0.020 Å⁻¹ from the zone-boundary point k = (0, 0.5, 0), where time reversal makes them meet, and 4.8 meV lower than the band there. Near that point they part by 2αk, with a linear coefficient α of 0.51 eV Å along [0 1 0], 0.42 along [1 0 0], and next to nothing at right angles to both. The spins turn the opposite way to k as k goes round the point, in Dresselhaus's pattern. Their component along any one axis makes up at most 61% of their squared length, with each direction of k weighted by its splitting squared. Rashba's pattern makes up 1% of the spins' squared length, with the same weights.", "The remaining notes are on the crystal's structure and ground state.", "The crystal lies 9 meV per atom above another structure of this formula, a measured one (COD 2106986) in space group P2_1/c.", "At its size, the gap in r²SCAN+rVV10 is typically 20 to 40% too narrow, by our tests, and can be under half the real one."]}, "run_times": {"this_property": ["r²SCAN single point, 2 runs (8 atoms): 11 s (50 k-points) and 22 s (196 k-points) on 4 vCPUs (Intel Xeon).", "r²SCAN single point with band energies, 3 runs (8 atoms, 50 k-points): from 14 s (bands at 13 k-points) to 27 s (bands at 86 k-points) on 4 vCPUs (Intel Xeon), summing to 63 s.", "r²SCAN+SOC single point with band energies (8 atoms, 50 k-points, with a search for the band edges over many further k-points): 39 s on 16 vCPUs (Intel Xeon).", "Together these used 17 vCPU-minutes."]}}